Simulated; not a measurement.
{"formula": "C11H9FN2O3", "space_group": "P-1", "property": "orbital make-up of the electronic states", "method": {"name": "r²SCAN+rVV10, with Löwdin's projections of the states", "program": "our DFT code", "known_error": "In our tests on 61 crystals, our DFT code and VASP agreed within 0.05 eV on a centre and 1 point on a share nine times in ten, but another choice of orbitals often changes a share by 10 to 60% of itself, and typically moves a centre by 0.1 eV, or by 0.3 for an early metal's d and 0.7 for a metal's p."}, "notes": ["Our DFT code projects the states on free atoms' orbitals, made orthogonal by Löwdin's method, and our own script averages over energy, so counts and shares are approximate.", "A shell's centre is the mean energy of the middle 80% of its filled states, over all its element's atoms, and its marks are the means around their 10% and 90% points. Its count includes its share of the bonds, so a formally empty shell has one too.", "What a shell has below the lowest energy that is counted, as in the 2s bands of N, O and F, is left out, so its count can be short.", "Energies are from the valence-band top, and states are counted down to −12 eV. A shell may have gaps between its marks, so its centre is a mean and needn't be a level. Weight in a distant band can pull a mark far out, and the centre too.", "The shares of the highest filled and the lowest empty state are means over any states that are degenerate with them. Those within 0.3 eV can differ, since a flatter band nearby can outweigh that state.", "The rest of the states lies in shells that aren't named, such as most elements' outer s, or in no orbital, as between the atoms.", "The remaining notes are on the crystal's structure and ground state.", "In a crystal of molecules, the gap in r²SCAN+rVV10 was typically 35 to 45% narrower than by G₀W₀ in our tests."], "structure": {"cell": {"a": 4.942, "b": 5.751, "c": 17.118, "alpha": 87.26, "beta": 91.31, "gamma": 82.72}, "sites": [["C", "2i", 0.0031, 0.1625, 0.1265], ["C", "2i", 0.0095, 0.3569, 0.6598], ["C", "2i", 0.037, 0.1894, 0.4086], ["C", "2i", 0.0969, 0.5766, 0.8809], ["C", "2i", 0.1667, 0.6415, 0.5677], ["C", "2i", 0.1836, 0.4179, 0.6028], ["C", "2i", 0.1943, 0.4703, 0.3172], ["C", "2i", 0.2166, 0.0942, 0.0686], ["C", "2i", 0.2167, 0.2428, 0.3512], ["C", "2i", 0.3071, 0.5066, 0.8237], ["C", "2i", 0.3877, 0.5292, 0.2587], ["H", "2i", 0.0337, 0.1808, 0.6865], ["H", "2i", 0.0553, 0.0131, 0.4351], ["H", "2i", 0.0712, 0.5278, 0.1259], ["H", "2i", 0.0988, 0.1119, 0.1843], ["H", "2i", 0.1631, 0.9436, 0.8796], ["H", "2i", 0.1848, 0.5263, 0.9395], ["H", "2i", 0.3101, 0.6801, 0.5234], ["H", "2i", 0.3737, 0.1103, 0.3324], ["H", "2i", 0.3987, 0.8356, 0.0161], ["O", "2i", 0.2391, 0.8724, 0.0517], ["O", "2i", 0.3619, 0.234, 0.0404], ["O", "2i", 0.3819, 0.2755, 0.8178], ["N", "2i", 0.4126, 0.7474, 0.2372], ["N", "2i", 0.44, 0.6355, 0.7779], ["F", "2i", 0.3804, 0.2513, 0.5801]], "relaxed_in": "r²SCAN+rVV10", "starting_structure": "a measured one from the Crystallography Open Database"}, "values": {"filled_shells": {"C 2p": {"electrons_per_atom": 2.6, "centre_eV": -4.83, "lower_mark_eV": -9.1, "upper_mark_eV": -1.0}, "H 1s": {"electrons_per_atom": 0.6, "centre_eV": -5.36, "lower_mark_eV": -9.4, "upper_mark_eV": -2.8}, "O 2p": {"electrons_per_atom": 4.4, "centre_eV": -4.61, "lower_mark_eV": -9.0, "upper_mark_eV": -1.5}, "N 2p": {"electrons_per_atom": 3.5, "centre_eV": -3.37, "lower_mark_eV": -9.2, "upper_mark_eV": -1.0}, "F 2p": {"electrons_per_atom": 5.3, "centre_eV": -5.53, "lower_mark_eV": -8.9, "upper_mark_eV": -2.8}}, "shares_within_0.3_eV_of_the_valence_band_top_percent": {"C 2p": 77, "N 2p": 13, "F 2p": 5, "O 2p": 3, "the rest": 1}, "shares_within_0.3_eV_of_the_conduction_band_bottom_percent": {"C 2p": 68, "N 2p": 20, "O 2p": 7, "H 1s": 1, "the rest": 4}, "shares_of_the_highest_filled_state_percent": {"C 2p": 84, "F 2p": 7, "N 2p": 6, "O 2p": 2, "the rest": 1}, "shares_of_the_lowest_empty_state_percent": {"C 2p": 67, "N 2p": 21, "O 2p": 7, "H 1s": 1, "the rest": 4}}, "ground_state": {"method": "r²SCAN+rVV10", "program": "our DFT code", "energy_above_hull_meV_per_atom": 295, "magnetic_order": "none"}, "notes_on_the_results": {"notes": ["The remaining notes are on the crystal's structure and ground state.", "Its volume ends 9% smaller than in the measured structure from which it began. The calculation leaves out thermal and zero-point expansion."]}, "run_times": {"this_property": ["Our DFT code, r²SCAN+rVV10 single point with density of states (52 atoms, 75 k-points, 480-point k-mesh for the density of states): 2.0 min on 16 vCPUs (AMD EPYC)."]}}